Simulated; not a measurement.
{"formula": "Sr2AgAu2", "space_group": "Immm", "property": "optical response and colour of a metal", "method": {"name": "r²SCAN", "program": "dft", "known_error": "In our tests on 21 metals, its reflectance near 633 nm missed the measured one by 4 percentage points in the median, but by 19 to 28 in copper, TiN and AuAl₂, and in an earlier test by 38 in VN."}, "notes": ["The spectrum is that of independent particles, without local fields or spin–orbit coupling. The free electrons' damping isn't calculated, but taken as 0.1 eV. The transitions between bands are smeared by 0.1 eV, and their lifetimes, which would smooth peaks and dips, are left out.", "A reflectance is a flat surface's at normal incidence, and the colour is that of its mirror reflection in daylight. They and ε are means over polarisations. The film is free-standing and has that mean ε, and the sunlight is AM1.5G. The sphere is far smaller than the wavelength, and a value for a range is a mean over photon energy.", "r²SCAN puts the filled d bands of Ag and Au too high, so any transitions from them begin too low, in a true metal by some tenths of an eV.", "The lowest plasmon is taken as the first energy at which ε₁ rises through zero with an ε₂ under 2, or under 5 if that zero is sharp. The strongest peak of energy loss can lie far higher."], "structure": {"cell": {"a": 4.429, "b": 6.716, "c": 8.937}, "sites": [["Sr", "4i", 0, 0, 0.2889], ["Ag", "2b", 0, 0.5, 0.5], ["Au", "4g", 0, 0.2843, 0]], "relaxed_in": "r²SCAN", "starting_structure": "a calculated one from the Open Quantum Materials Database"}, "values": {"unscreened_plasma_energy_of_free_electrons_eV": 4.51, "least_unscreened_plasma_energy_over_polarisations_eV": 3.59, "polarisation_of_plasmon_and_onset": "along b", "lowest_plasmon_eV": 7.87, "interband_onset_eV": null, "reflectance_percent": {"450 nm": 48, "550 nm": 58, "633 nm": 62, "650 nm": 62}, "permittivity_at_633_nm": {"ε1": -9.9, "ε2": 9.7}, "interband_ε2": {"0.5 eV": 43, "0.75 eV": 44, "1 eV": 23, "1.25 eV": 20, "1.5 eV": 18, "2 eV": 8.6, "3 eV": 4.9, "5 eV": 4.2}, "plasmonic_quality_−ε1/ε2_at_633_nm": 1.0, "colour_CIELAB": {"L*": 81, "a*": 0, "b*": 8, "C*": 8}, "sunlight_absorbed_by_an_opaque_piece_percent": 37, "daylight_through_a_10_nm_film_percent": 46, "width_of_hyperbolic_range_eV": 0.0, "absorption_of_a_small_sphere_in_water_um2_per_um3": {"400 to 700 nm": 33, "700 to 1350 nm": 7.8}, "mean_interband_ε2_from_800_to_2500_nm": 30}, "ground_state": {"method": "r²SCAN", "program": "dft", "energy_above_hull_meV_per_atom": 33, "magnetic_order": "none"}, "notes_on_the_results": {"notes": ["The free electrons' plasma energy is 4.51 eV (4.3 along a, 5.4 along b and 3.6 along c). The plasmon is given for light polarised along b, where the crystal conducts best. That polarisation's ε₁ first rises through zero at 4.57 eV, but with an ε₂ of 3.6 that is too damped to count as a plasmon. With such a loss a zero counts only if its width is under a fifth of its energy, and this one's width is more than that energy. The lowest zero that is sharp, or has little loss, is the plasmon at 7.87 eV. By axis, the lowest plasmons are: none under 8 eV (a zero at 4.34 eV is too damped) along a, 7.87 eV (a zero at 4.57 eV is too damped) along b and none under 8 eV (a zero at 2.05 eV is too damped) along c.", "Up to 8 eV, the mean ε₂ of the transitions between bands has local peaks of 49 at 0.6 eV and 5.1 at 5.7 eV. For light polarised along b, the ε₂ of the transitions between bands is already over 1 at 0.3 eV, the lowest energy that is looked at, so no onset is given. A clear window, in which it stays under 1 just above the plasmon, is looked for only where the plasmon lies under 5 eV.", "At 633 nm, by axis, ε is −13 + 12i along a, −15 + 11i along b and −0.75 + 5.7i along c. Depending on the polarisation, it reflects 72% along a, 76% along b and 36% along c, a contrast of 40 points.", "Between 0.5 and 5 eV, a small sphere of it in water absorbs with its most prominent peak at 3.34 eV, where its cross-section for each volume is 81 μm² per μm³ and ε is −3.2 + 3.4i for the polarisation that absorbs most. The sphere's plasmon needs ε₁ near −3.5 and a small ε₂.", "From 4.77 eV to 6.33 eV, ε₁ is negative for one polarisation and positive for another, and that is the widest of several such stretches. But to count as hyperbolic it has to be larger in size than ε₂ in both, and no such range is 0.05 eV wide. Within that stretch it comes nearest at 5.04 eV, where ε is 0.40 + 3.8i along a, −0.53 + 3.6i along b and 4.3 + 5.3i along c.", "The remaining notes are on the crystal's structure and ground state.", "The crystal's relaxation began in space group C2/m with 5 atoms in the primitive cell, and ended within 0.03 Å of the higher symmetry of space group Immm.", "Another structure of this formula, one from Alexandria in space group C2/m, lies 14 meV per atom below the crystal."]}, "run_times": {"this_property": ["r²SCAN single point with independent-particle optics (5 atoms, 540 k-points, 270-point k-mesh for the optics, 87 bands, k·p interpolation between the k-points): 52 s on 4 vCPUs (AMD EPYC)."]}}